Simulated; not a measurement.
{"formula": "K3Ta2AsSe11", "space_group": "Cc", "property": "relaxed structure and ground state", "method": {"name": "AM05", "program": "VASP 6.6.1", "in_general": "The crystal is relaxed with density functional theory in VASP, a plane-wave PAW code, using AM05, a GGA functional, with spin. DFT starts from a learned potential's guess (PET-MAD or PET-OMat) where that lies near the starting structure, and from the starting structure too where the guess goes far. A few collinear magnetic orders are tried wherever a moment survives, and the relaxation keeps the starting symmetry unless such an order lowers it. All this is at 0 K, for perfectly ordered crystals, without zero-point energy, spin–orbit coupling, a Hubbard U or long-range dispersion forces. VASP gives the energies, forces and stresses, and our own optimiser moves the atoms and the cell, with the stress corrected for the finite cutoff."}, "values": {"volume_Å3_per_atom": 28.9, "density_g_per_cm3": 4.81, "formation_energy_eV_per_atom": -0.716, "band_gap_eV": 1.15, "least_direct_gap_eV": 1.21, "magnetic_order": "none"}, "structure": {"cell": {"a": 14.977, "b": 13.389, "c": 9.901, "beta": 98.23}, "sites": [["K", "4a", 0, 0.0688, 0], ["K", "4a", 0.1192, 0.4135, 0.764], ["K", "4a", 0.2453, 0.0702, 0.6509], ["Ta", "4a", 0.2015, 0.2286, 0.2707], ["Ta", "4a", 0.3834, 0.3012, 0.0847], ["As", "4a", 0.4668, 0.1682, 0.8117], ["Se", "4a", 0.0351, 0.1645, 0.6707], ["Se", "4a", 0.0893, 0.3074, 0.0806], ["Se", "4a", 0.1172, 0.3406, 0.4294], ["Se", "4a", 0.1339, 0.0775, 0.3268], ["Se", "4a", 0.2112, 0.2079, 0.0111], ["Se", "4a", 0.2966, 0.4656, 0.028], ["Se", "4a", 0.3035, 0.4033, 0.2538], ["Se", "4a", 0.3277, 0.2526, 0.4785], ["Se", "4a", 0.3699, 0.1663, 0.2851], ["Se", "4a", 0.3998, 0.3284, 0.8292], ["Se", "4a", 0.3909, 0.1113, 0.0048]], "relaxed_in": "AM05", "starting_structure": "a measured one from the Crystallography Open Database", "before_relaxation": {"space_group": "Cc", "cell": {"a": 14.924, "b": 12.938, "c": 9.943, "beta": 100.32}, "sites": [["K", "4a", 0, 0.0675, 0], ["K", "4a", 0.1196, 0.4193, 0.7515], ["K", "4a", 0.2468, 0.0768, 0.6657], ["Ta", "4a", 0.2014, 0.2274, 0.272], ["Ta", "4a", 0.3861, 0.2904, 0.0871], ["As", "4a", 0.4651, 0.1494, 0.818], ["Se", "4a", 0.0383, 0.1704, 0.6733], ["Se", "4a", 0.0902, 0.3098, 0.0718], ["Se", "4a", 0.1208, 0.3481, 0.4265], ["Se", "4a", 0.1297, 0.0765, 0.3289], ["Se", "4a", 0.2062, 0.2015, 0.0126], ["Se", "4a", 0.3006, 0.4625, 0.0241], ["Se", "4a", 0.3089, 0.4046, 0.2488], ["Se", "4a", 0.3337, 0.2471, 0.4821], ["Se", "4a", 0.3703, 0.1554, 0.2944], ["Se", "4a", 0.3952, 0.3136, 0.828], ["Se", "4a", 0.4006, 0.0925, 0.0125]]}}, "measured": ["Measured at an unlisted temperature: a = 14.924 Å, b = 12.938 Å, c = 9.943 Å and β = 100.32° (Do and Kanatzidis, Journal of Alloys and Compounds 381, 41, 2004; COD 1536479). The relaxed volume is 4.0% larger. In the measured cell, the relaxed fractional coordinates put every atom within 0.28 Å of its measured place. One K atom's nearest As in the measured crystal lies at 3.89 Å, and in the relaxed one those two lie 4.17 Å apart. Either the calculation or the measurement may be at fault, since published coordinates are often much less sure than the cell."], "notes_on_the_results": {"notes": ["Relaxed K₃Ta₂AsSe₁₁: space group Cc, 34 atoms in the primitive cell, 28.90 Å³ per atom, 4.81 g/cm³", "Neighbours: K1 has 11 Se at 3.39 to 4.02 Å [1 more Se at 4.44 Å]. K2 has 11 Se at 3.45 to 4.15 Å [1 more Se at 4.31 Å]. K3 has 9 Se at 3.25 to 4.11 Å and 1 As at 3.71 Å [3 more Se at 4.39 to 4.52 Å]. Ta1 and Ta2 have 7 Se at 2.35 to 2.86 Å [distorted TaSe₇ pentagonal bipyramid]. As has 3 Se (1 at 2.38, 1 at 2.39 and 1 at 2.48 Å) and 1 K at 3.71 Å. Se1 and Se4 have 1 Ta at 2.35 to 2.36 Å and 4 K at 3.25 to 3.64 Å. Se2 and Se8 have 1 Se at 2.40 to 2.44 Å, 1 Ta at 2.56 to 2.61 Å (Se–Se–Ta 63 to 64°) and 2 K at 3.32 to 3.53 Å. Se3 and Se10 have 1 As at 2.38 to 2.39 Å, 1 Ta at 2.60 to 2.62 Å (As–Se–Ta 93 to 100°) and 2 K at 3.45 to 4.02 Å. Se5 has 1 Se at 2.44 Å, 2 Ta at 2.61 and 2.86 Å and 4 K at 3.66 to 4.11 Å. Se6 has 1 Se at 2.37 Å, 1 Ta at 2.58 Å (Se–Se–Ta 63°) and 3 K (1 at 3.39, 1 at 3.52 and 1 at 4.11 Å). Se7 has 1 Se at 2.37 Å, 2 Ta at 2.58 and 2.81 Å and 2 K at 3.56 and 3.71 Å. Se9 has 2 Se at 2.40 and 2.93 Å, 2 Ta at 2.64 and 2.71 Å and 2 K at 3.82 and 3.92 Å. Se11 has 1 As at 2.48 Å, 1 Ta at 2.67 Å, 2 Se at 2.93 and 2.99 Å and 3 K (1 at 3.70, 1 at 3.89 and 1 at 3.98 Å). The shortest Ta–Ta distance is 3.63 Å.", "Formation energy: −0.716 eV per atom, from bcc K (space group Im-3m), bcc Ta (space group Im-3m), grey As (space group R-3m) and trigonal Se (space group P3_121).", "Magnetism: no moments survive from a start with parallel spins.", "Band gap (AM05): 1.15 eV, indirect, from a point near k = (0, 0.58, 0) to a point near k = (0.81, 0, 0.41). The least direct gap is 1.21 eV, at a point near k = (0.69, 0.02, 0.39). Here k is in the reciprocal axes of the conventional cell."]}, "run_times": {"this_calculation": ["The learned potential PET-MAD, first guess at the structure, which DFT may not use (34 atoms): 11 s on 4 vCPUs (Intel Xeon).", "VASP, AM05 single point, 2 runs (34 atoms): 4.4 min (9 k-points, spin-polarised, light settings) and 8.7 min (24 k-points) on 32 vCPUs.", "The learned potential PET-OMat, finite-difference Hessian to precondition DFT's relaxation (34 atoms): 14 s on 4 vCPUs (Intel Xeon).", "VASP, AM05 relaxation (34 atoms, 9 k-points, 6 steps): 10 min on 32 vCPUs (Intel Xeon).", "VASP, AM05 single point with band energies (34 atoms, 12 k-points, bands at 135 k-points): 32 min on 32 vCPUs (AMD EPYC).", "Together these used 30 vCPU-hours."]}}